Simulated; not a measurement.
{"formula": "NaBaP3O9", "space_group": "P2_12_12_1", "property": "phonon spectrum", "method": {"name": "harmonic phonons by finite displacements in r²SCAN", "program": "The DFT code for the forces and phonopy 4.13 for the interpolation, with our own scripts for the force constants and sums", "known_error": "In our tests of r²SCAN on insulators without moments, the highest optical frequency at Γ, without any longitudinal shift, was typically 1.3% from the measured one (91 crystals) and the entropy at 298 K 1.2% (62), with nine in ten within about 6 and 4%, but one soft polar mode was 30% too low."}, "notes": ["The force constants are from frozen waves at 8 distinct wavevectors, on a superlattice that is at least 11 Å across.", "The LO–TO splitting is from Born charges and ε∞ found by perturbation theory with r²SCAN.", "The optical frequencies at Γ are without the shift of the longitudinal modes.", "The sums over the modes are given whether or not the crystal survives to each temperature, and leave out anharmonicity and thermal expansion.", "An instability between the calculated wavevectors could be missed, as could a weak one to a uniform strain.", "The Debye temperature is that of a Debye spectrum with the same mean frequency, and can lie far from the usual one, which rests on the sound waves.", "The dispersion's lines are in the reciprocal axes of the conventional cell, and run from Γ up to the wave that doubles the primitive cell. A point with * is interpolated, which is least sure for the lowest branches, and can make a real mode imaginary. At ζ = 0 the longitudinal modes have their shift for that direction. Only the lowest and the highest modes are listed, and … stands for the rest.", "Wavevectors q are in the reciprocal axes of the conventional cell.", "The remaining notes are on the crystal's structure and ground state.", "The gap in r²SCAN is typically 20 to 30% too narrow, by our tests."], "values": {"has_imaginary_modes": false, "highest_frequency_cm-1": 1324, "optical_frequencies_at_gamma_cm-1": [55, 55, 59, 65, 69, 71, 72, 82, 84, 85, 87, 89, 92, 98, 98, 100, 103, 108, 111, 111, 111, 113, 117, 118, 120, 121, 129, 130, 133, 134, 134, 137, 139, 141, 142, 144, 146, 146, 148, 149, 150, 165, 166, 170, 176, 180, 182, 185, 187, 196, 200, 201, 203, 227, 229, 235, 235, 288, 294, 295, 299, 302, 304, 304, 308, 311, 312, 314, 317, 323, 325, 326, 326, 333, 337, 343, 346, 362, 363, 364, 370, 379, 380, 381, 384, 390, 392, 393, 393, 459, 461, 462, 464, 493, 494, 499, 500, 500, 504, 510, 513, 515, 516, 517, 521, 524, 528, 529, 529, 534, 534, 537, 546, 634, 634, 634, 636, 670, 671, 675, 676, 741, 751, 755, 766, 771, 773, 776, 782, 847, 847, 851, 852, 951, 960, 961, 972, 991, 994, 1001, 1035, 1086, 1089, 1090, 1091, 1092, 1101, 1114, 1118, 1153, 1154, 1162, 1166, 1216, 1216, 1225, 1226, 1253, 1255, 1261, 1261, 1273, 1274, 1286, 1292], "highest_longitudinal_frequency_at_gamma_cm-1": 1324, "frequencies_at_zone_boundary_cm-1": {"q = (0, 0, 1/2)": [32, 32, 36, 36, 56, 56, 70, 70, 75, 75, 83, 83, 84, 84, 90, 90, 95, 95, 103, 103, 106, 106, 108, 108, 116, 116, 120, 120, 127, 127, 132, 132, 135, 135, 137, 137, 144, 144, 146, 146, 148, 148, 153, 153, 166, 166, 172, 172, 183, 183, 187, 187, 198, 198, 202, 202, 231, 231, 237, 237, 290, 290, 300, 300, 302, 302, 308, 308, 310, 310, 315, 315, 324, 324, 326, 326, 336, 336, 346, 346, 363, 363, 368, 368, 380, 380, 382, 382, 389, 389, 395, 395, 460, 460, 463, 463, 494, 494, 499, 499, 502, 502, 512, 512, 515, 515, 523, 523, 527, 527, 532, 532, 534, 534, 547, 547, 634, 634, 636, 636, 670, 670, 676, 676, 753, 753, 763, 763, 771, 771, 780, 780, 847, 847, 852, 852, 956, 956, 977, 977, 996, 996, 1022, 1022, 1090, 1090, 1091, 1091, 1106, 1106, 1113, 1113, 1155, 1155, 1164, 1164, 1216, 1216, 1226, 1226, 1257, 1257, 1260, 1260, 1278, 1278, 1297, 1297], "q = (0, 1/2, 0)": [41, 41, 44, 44, 61, 61, 66, 66, 72, 72, 80, 80, 83, 83, 89, 89, 92, 92, 99, 99, 104, 104, 115, 115, 116, 116, 121, 121, 125, 125, 133, 133, 134, 134, 137, 137, 143, 143, 145, 145, 148, 148, 153, 153, 170, 170, 177, 177, 181, 181, 187, 187, 199, 199, 201, 201, 231, 231, 235, 235, 290, 290, 298, 298, 302, 302, 305, 305, 311, 311, 316, 316, 325, 325, 327, 327, 339, 339, 340, 340, 363, 363, 367, 367, 379, 379, 383, 383, 393, 393, 394, 394, 461, 461, 464, 464, 498, 498, 501, 501, 506, 506, 515, 515, 516, 516, 521, 521, 527, 527, 530, 530, 536, 536, 541, 541, 634, 634, 635, 635, 672, 672, 673, 673, 746, 746, 764, 764, 776, 776, 780, 780, 850, 850, 851, 851, 956, 956, 976, 976, 988, 988, 1036, 1036, 1087, 1087, 1091, 1091, 1097, 1097, 1138, 1138, 1154, 1154, 1164, 1164, 1216, 1216, 1226, 1226, 1254, 1254, 1264, 1264, 1274, 1274, 1290, 1290], "q = (0, 1/2, 1/2)": [48, 48, 51, 51, 58, 58, 59, 59, 72, 72, 79, 79, 82, 82, 89, 89, 97, 97, 100, 100, 104, 104, 111, 111, 120, 120, 120, 120, 123, 123, 129, 129, 134, 134, 142, 142, 144, 144, 146, 146, 148, 148, 150, 150, 170, 170, 175, 175, 183, 183, 187, 187, 197, 197, 200, 200, 232, 232, 233, 233, 291, 291, 296, 296, 303, 303, 304, 304, 314, 314, 314, 314, 325, 325, 326, 326, 339, 339, 341, 341, 364, 364, 366, 366, 380, 380, 381, 381, 390, 390, 398, 398, 462, 462, 463, 463, 499, 499, 500, 500, 508, 508, 508, 508, 516, 516, 522, 522, 528, 528, 530, 530, 539, 539, 540, 540, 634, 634, 635, 635, 672, 672, 674, 674, 746, 746, 764, 764, 775, 775, 780, 780, 850, 850, 850, 850, 963, 963, 971, 971, 991, 991, 1029, 1029, 1091, 1091, 1091, 1091, 1093, 1093, 1130, 1130, 1155, 1155, 1164, 1164, 1216, 1216, 1226, 1226, 1258, 1258, 1262, 1262, 1276, 1276, 1292, 1292], "q = (1/2, 1/2, 0)": [51, 51, 53, 53, 68, 68, 69, 69, 72, 72, 84, 84, 91, 91, 92, 92, 100, 100, 105, 105, 108, 108, 117, 117, 120, 120, 124, 124, 124, 124, 129, 129, 131, 131, 136, 136, 143, 143, 143, 143, 148, 148, 152, 152, 172, 172, 178, 178, 188, 188, 192, 192, 201, 201, 204, 204, 228, 228, 235, 235, 294, 294, 294, 294, 302, 302, 304, 304, 312, 312, 314, 314, 323, 323, 326, 326, 341, 341, 341, 341, 362, 362, 363, 363, 378, 378, 382, 382, 389, 389, 393, 393, 461, 461, 462, 462, 498, 498, 499, 499, 507, 507, 508, 508, 517, 517, 518, 518, 524, 524, 532, 532, 537, 537, 538, 538, 634, 634, 634, 634, 676, 676, 676, 676, 754, 754, 754, 754, 773, 773, 775, 775, 849, 849, 849, 849, 962, 962, 963, 963, 990, 990, 992, 992, 1085, 1085, 1086, 1086, 1097, 1097, 1099, 1099, 1162, 1162, 1162, 1162, 1233, 1233, 1237, 1237, 1259, 1259, 1268, 1268, 1292, 1292, 1299, 1299], "q = (1/2, 1/2, 1/2)": [54, 54, 54, 54, 70, 70, 70, 70, 77, 77, 77, 77, 90, 90, 90, 90, 102, 102, 102, 102, 111, 111, 111, 111, 122, 122, 122, 122, 128, 128, 128, 128, 133, 133, 133, 133, 141, 141, 141, 141, 151, 151, 151, 151, 175, 175, 175, 175, 190, 190, 190, 190, 202, 202, 202, 202, 232, 232, 232, 232, 294, 294, 294, 294, 305, 305, 305, 305, 312, 312, 312, 312, 324, 324, 324, 324, 341, 341, 341, 341, 362, 362, 362, 362, 380, 380, 380, 380, 391, 391, 391, 391, 462, 462, 462, 462, 499, 499, 499, 499, 507, 507, 507, 507, 518, 518, 518, 518, 528, 528, 528, 528, 537, 537, 537, 537, 634, 634, 634, 634, 676, 676, 676, 676, 754, 754, 754, 754, 774, 774, 774, 774, 849, 849, 849, 849, 963, 963, 963, 963, 991, 991, 991, 991, 1085, 1085, 1085, 1085, 1098, 1098, 1098, 1098, 1162, 1162, 1162, 1162, 1234, 1234, 1234, 1234, 1264, 1264, 1264, 1264, 1295, 1295, 1295, 1295], "q = (1/2, 0, 1/2)": [54, 54, 55, 55, 69, 69, 71, 71, 75, 75, 84, 84, 87, 87, 95, 95, 97, 97, 100, 100, 107, 107, 114, 114, 117, 117, 118, 118, 126, 126, 129, 129, 134, 134, 137, 137, 139, 139, 143, 143, 152, 152, 154, 154, 174, 174, 180, 180, 187, 187, 190, 190, 201, 201, 208, 208, 232, 232, 232, 232, 289, 289, 297, 297, 303, 303, 306, 306, 308, 308, 316, 316, 324, 324, 327, 327, 338, 338, 343, 343, 362, 362, 363, 363, 378, 378, 381, 381, 387, 387, 395, 395, 461, 461, 462, 462, 495, 495, 499, 499, 502, 502, 512, 512, 516, 516, 519, 519, 524, 524, 530, 530, 536, 536, 538, 538, 634, 634, 635, 635, 673, 673, 680, 680, 753, 753, 754, 754, 771, 771, 776, 776, 847, 847, 851, 851, 954, 954, 973, 973, 981, 981, 998, 998, 1086, 1086, 1086, 1086, 1092, 1092, 1102, 1102, 1160, 1160, 1164, 1164, 1230, 1230, 1241, 1241, 1260, 1260, 1266, 1266, 1282, 1282, 1307, 1307], "q = (1/2, 0, 0)": [55, 55, 59, 59, 67, 67, 72, 72, 75, 75, 80, 80, 88, 88, 93, 93, 97, 97, 101, 101, 106, 106, 113, 113, 116, 116, 121, 121, 128, 128, 129, 129, 131, 131, 139, 139, 141, 141, 142, 142, 149, 149, 155, 155, 173, 173, 180, 180, 184, 184, 192, 192, 203, 203, 207, 207, 229, 229, 235, 235, 290, 290, 298, 298, 301, 301, 305, 305, 310, 310, 316, 316, 324, 324, 328, 328, 337, 337, 343, 343, 362, 362, 363, 363, 378, 378, 380, 380, 388, 388, 395, 395, 461, 461, 462, 462, 495, 495, 499, 499, 502, 502, 513, 513, 514, 514, 518, 518, 524, 524, 532, 532, 536, 536, 538, 538, 634, 634, 635, 635, 673, 673, 680, 680, 753, 753, 755, 755, 771, 771, 776, 776, 847, 847, 851, 851, 954, 954, 973, 973, 981, 981, 998, 998, 1086, 1086, 1086, 1086, 1092, 1092, 1103, 1103, 1160, 1160, 1164, 1164, 1229, 1229, 1244, 1244, 1258, 1258, 1268, 1268, 1280, 1280, 1308, 1308]}, "dispersion_cm-1": {"(ζ, 0, 0)": {"ζ = 0": [0, 0, 0, 55, 55, 59, 65, 69, 71, 72, 83, 84, 85, 87, 89, 92, 98, "…", 1266, 1273, 1274, 1286, 1324], "ζ = 1/4*": [34, 40, 47, 57, 60, 64, 68, 68, 72, 80, 80, 82, 85, 86, 88, "…", 1268, 1276, 1277, 1294, 1319], "ζ = 1/2": [55, 55, 59, 59, 67, 67, 72, 72, 75, 75, 80, 80, 88, 88, 93, 93, 97, 97, 101, 101, 106, 106, 113, 113, 117, 117, 121, 121, 128, 128, "…", 1244, 1244, 1258, 1258, 1268, 1268, 1280, 1280, 1308, 1308]}, "(0, ζ, 0)": {"ζ = 0": [0, 0, 0, 55, 55, 59, 65, 70, 71, 72, 82, 84, 85, 87, 89, 92, 98, "…", 1267, 1273, 1274, 1291, 1292], "ζ = 1/4*": [21, 22, 34, 57, 58, 62, 63, 63, 68, 74, 78, 82, 85, 87, 91, "…", 1266, 1273, 1274, 1291, 1291], "ζ = 1/2": [41, 41, 44, 44, 61, 61, 66, 66, 72, 72, 80, 80, 83, 83, 89, 89, 92, 92, 99, 99, 104, 104, 115, 115, 116, 116, 121, 121, 125, 125, "…", 1225, 1225, 1254, 1254, 1264, 1264, 1274, 1274, 1290, 1290]}, "(0, 0, ζ)": {"ζ = 0": [0, 0, 0, 55, 55, 59, 65, 69, 71, 72, 82, 84, 85, 87, 89, 92, 98, "…", 1261, 1273, 1286, 1292, 1299], "ζ = 1/4*": [17, 19, 33, 46, 49, 61, 63, 69, 76, 77, 81, 83, 85, 85, 86, "…", 1261, 1274, 1283, 1294, 1299], "ζ = 1/2": [32, 32, 36, 36, 56, 56, 70, 70, 75, 75, 83, 83, 84, 84, 90, 90, 95, 95, 103, 103, 106, 106, 108, 108, 116, 116, 120, 120, 127, 127, "…", 1226, 1226, 1257, 1257, 1260, 1260, 1278, 1278, 1297, 1297]}}, "density_of_states": {"bin_width_cm-1": 100, "percent_of_modes": [11, 21, 6, 17, 5, 10, 5, 5, 2, 4, 4, 4, 7, 1]}, "mean_frequency_cm-1": 488, "mean_frequency_by_element_cm-1": {"Na": 176, "Ba": 97, "P": 630, "O": 519}, "debye_temperature_of_the_mean_frequency_K": 937, "widest_gap_cm-1": 99, "branch_groups": [{"branches": 44, "range_cm-1": [0, 159], "kinetic_energy_percent": {"O": 46, "Ba": 25, "P": 17, "Na": 12}}, {"branches": 12, "range_cm-1": [165, 209], "kinetic_energy_percent": {"O": 60, "Na": 30}}, {"branches": 4, "range_cm-1": [227, 246], "kinetic_energy_percent": {"Na": 73, "O": 22}}, {"branches": 20, "range_cm-1": [288, 351], "kinetic_energy_percent": {"O": 90}}, {"branches": 4, "range_cm-1": [361, 371], "kinetic_energy_percent": {"O": 84, "P": 15}}, {"branches": 8, "range_cm-1": [377, 398], "kinetic_energy_percent": {"O": 80, "P": 19}}, {"branches": 4, "range_cm-1": [459, 466], "kinetic_energy_percent": {"P": 53, "O": 47}}, {"branches": 20, "range_cm-1": [493, 547], "kinetic_energy_percent": {"O": 78, "P": 22}}, {"branches": 4, "range_cm-1": [633, 636], "kinetic_energy_percent": {"O": 66, "P": 34}}, {"branches": 4, "range_cm-1": [670, 683], "kinetic_energy_percent": {"O": 79, "P": 21}}, {"branches": 8, "range_cm-1": [741, 782], "kinetic_energy_percent": {"P": 52, "O": 48}}, {"branches": 4, "range_cm-1": [847, 852], "kinetic_energy_percent": {"O": 84, "P": 16}}, {"branches": 8, "range_cm-1": [951, 1036], "kinetic_energy_percent": {"O": 83, "P": 17}}, {"branches": 8, "range_cm-1": [1084, 1145], "kinetic_energy_percent": {"O": 74, "P": 26}}, {"branches": 4, "range_cm-1": [1153, 1168], "kinetic_energy_percent": {"O": 67, "P": 33}}, {"branches": 4, "range_cm-1": [1216, 1245], "kinetic_energy_percent": {"O": 55, "P": 45}}, {"branches": 8, "range_cm-1": [1253, 1324], "kinetic_energy_percent": {"O": 54, "P": 46}}], "zero_point_energy_meV_per_atom": 90.8, "vibrational_free_energy_meV_per_atom": {"50 K": 91, "100 K": 89, "200 K": 79, "298 K": 63, "600 K": -18, "1000 K": -175}, "vibrational_entropy_J_per_K_mol_atoms": {"50 K": 1.8, "100 K": 5.6, "200 K": 12.7, "298 K": 18.6, "600 K": 31.9, "1000 K": 43.5}, "isochoric_heat_capacity_J_per_K_mol_atoms": {"50 K": 3.6, "100 K": 7.7, "200 K": 13.0, "298 K": 16.4, "600 K": 21.4, "1000 K": 23.5}, "isochoric_specific_heat_at_298_K_J_per_g_K": 0.577, "mean_on_site_force_constant_N_per_m": {"Na": 47, "Ba": 98, "P": 1029, "O": 376}, "rms_displacement_along_one_axis_at_298_K_Å": {"Na": 0.129, "Ba": 0.1, "P": 0.093, "O": 0.115}, "rms_displacement_along_one_axis_at_0_K_Å": {"Na": 0.069, "Ba": 0.039, "P": 0.045, "O": 0.062}, "rms_displacement_by_axis_at_298_K_Å": {"Na": {"a": 0.133, "b": 0.145, "c": 0.106}, "Ba": {"a": 0.105, "b": 0.097, "c": 0.096}, "P": {"a": 0.101, "b": 0.088, "c": 0.088}, "O": {"a": 0.123, "b": 0.113, "c": 0.11}}}, "structure": {"cell": {"a": 5.773, "b": 11.09, "c": 12.32}, "sites": [["Na", "4a", 0.102, 0.0245, 0.3647], ["Ba", "4a", 0.0965, 0.3925, 0.4176], ["P", "4a", 0.09, 0.2996, 0.6854], ["P", "4a", 0.1022, 0.6512, 0.6438], ["P", "4a", 0.115, 0.9121, 0.6292], ["O", "4a", 0.0106, 0.0611, 0.9275], ["O", "4a", 0.0218, 0.999, 0.5481], ["O", "4a", 0.0846, 0.1805, 0.7593], ["O", "4a", 0.0816, 0.4028, 0.7766], ["O", "4a", 0.1062, 0.7785, 0.58], ["O", "4a", 0.1224, 0.8038, 0.8846], ["O", "4a", 0.1576, 0.062, 0.1807], ["O", "4a", 0.169, 0.3741, 0.1943], ["O", "4a", 0.1845, 0.6931, 0.1271]], "relaxed_in": "r²SCAN", "starting_structure": "a measured one from the Crystallography Open Database"}, "ground_state": {"method": "r²SCAN", "program": "dft", "energy_above_hull_meV_per_atom": 0, "magnetic_order": "none"}, "notes_on_the_results": {"notes": ["The zone's boundary is listed only where a wave doubles the cell. The softest mode there has 36% of its kinetic energy on Ba, 36% on O and 23% on P, and moves the atoms mostly along a."]}, "run_times": {"this_property": ["r²SCAN single point (56 atoms, 16 k-points): 3.5 min on 4 vCPUs (Intel Xeon).", "r²SCAN single point, 379 runs: from 7 s (56 atoms, 16 k-points) to 2.6 min (112 atoms, 2×2×2 k-mesh) on 16 vCPUs, summing to 4.2 h.", "r²SCAN DFPT permittivity and Born charges with their ground state (56 atoms, 12 k-points, further k-points of its own for the field's response): 87 s on 16 vCPUs (Intel Xeon).", "phonopy, phonon spectrum and thermal properties from given force constants (56 atoms): 11 s on 4 vCPUs (AMD EPYC).", "phonopy, phonon density of states from given force constants (56 atoms): 4 s on 4 vCPUs (AMD EPYC).", "phonopy, phonon dispersion from given force constants (56 atoms): 3 s on 4 vCPUs (AMD EPYC).", "Together these used 68 vCPU-hours."]}}